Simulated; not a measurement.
{"formula": "KPrCr2O8", "space_group": "P-3m1", "property": "electric field gradients and quadrupole couplings", "method": {"name": "r²SCAN", "program": "our DFT code", "known_error": "In our tests on 74 crystals, 83 quadrupole couplings of various elements lay typically 10% from the measured ones, and within 25% four times in five, though small ones can be far off."}, "notes": ["The gradients are for atoms at rest. Vzz is the tensor's principal value of largest size. A coupling is the size of eQVzz/h, for the isotope's tabulated quadrupole moment Q (Stone, IAEA, INDC(NDS)-0833, 2021). A site's number counts its element's sites in the structure's order.", "Any hyperfine field from the 4f moments of Pr is left out.", "The remaining notes are on the crystal's structure and ground state.", "Pr is calculated as trivalent, with its 4f electrons held in the core, so their moment and levels are left out. Its PAW file is pslibrary's, regenerated with an added f projector that was set by agreement with VASP.", "Pr's filled 4f level can really lie above the anions' bands, and narrow the gap greatly.", "The gap in r²SCAN is usually too narrow, unless a real 4f level lies inside it."], "values": {"sites": {"K": {"Vzz_1e21_V_per_m2": -1.62, "asymmetry": 0.0, "Vzz_axis": "along c", "isotope": "39K", "quadrupole_coupling_size_MHz": 2.37, "highest_NQR_line_MHz": 1.18}, "Pr": {"Vzz_1e21_V_per_m2": null}, "Cr": {"Vzz_1e21_V_per_m2": -0.8, "asymmetry": 0.0, "isotope": "53Cr", "quadrupole_coupling_size_MHz": 2.9, "highest_NQR_line_MHz": 1.45}, "O1": {"Vzz_1e21_V_per_m2": 1.99, "asymmetry": 0.0, "isotope": "17O", "quadrupole_coupling_size_MHz": 1.23, "highest_NQR_line_MHz": 0.369}, "O2": {"Vzz_1e21_V_per_m2": 3.92, "asymmetry": 0.54, "isotope": "17O", "quadrupole_coupling_size_MHz": 2.43, "highest_NQR_line_MHz": 0.693}}}, "structure": {"cell": {"a": 5.81, "c": 7.614}, "sites": [["K", "1a", 0, 0, 0], ["Pr", "1b", 0, 0, 0.5], ["Cr", "2d", "1/3", "2/3", 0.2238], ["O", "2d", "1/3", "2/3", 0.0149], ["O", "6i", 0.1782, 0.8218, 0.2963]], "relaxed_in": "r²SCAN", "starting_structure": "a calculated one from the Alexandria database"}, "ground_state": {"method": "r²SCAN", "program": "our DFT code", "energy_above_hull_meV_per_atom": 22, "magnetic_order_without_4f_moments": "none"}, "notes_on_the_results": {"notes": ["In 10²¹ V/m², Vzz comes out as −13.8 (asymmetry 0.00) at Pr. That isn't given as a value, since the 4f electrons are frozen as a round shell, which leaves out their own gradient."]}, "run_times": {"this_property": ["Our DFT code, r²SCAN single point with electric field gradients (12 atoms, 240 k-points): 18 s on 4 vCPUs (Intel Xeon)."]}}